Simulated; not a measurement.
{"formula": "Hf6NiSb2", "space_group": "P-62m", "property": "vacancy", "of": {"defect": "Hf vacancy", "site": ["Hf", "3f", 0.3988, 0, 0], "charge": 0}, "method": {"name": "r²SCAN supercell, relaxed in a fixed cell", "program": "dft", "known_error": "In 25 pure metals the vacancy's energy was 0.3 eV from the measured one on average and up to 1.1 eV off; no alloy or metallic compound was checked, and of magnetic compounds only two oxides, whose O vacancies were 0.3 and 0.9 eV too high."}, "notes": ["It is in a supercell of 54 atoms that repeats every 10.5 Å.", "In the compound the chemical potential of Hf is at most its element's, and wherever it is lower, the vacancy costs less by as much.", "An element's sites are numbered in the order in which the structure lists them.", "The values leave out spin–orbit coupling."], "values": {"formation_energy_with_its_atom_put_in_its_element_eV": 2.65, "the_same_with_no_atom_moved_eV": 2.87, "element_as": "hcp Hf (space group P6_3/mmc)", "change_of_net_moment_muB": 0.0}, "structure": {"cell": {"a": 7.676, "c": 3.614}, "sites": [["Hf", "3f", 0.3988, 0, 0], ["Hf", "3g", 0.7604, 0, 0.5], ["Ni", "1a", 0, 0, 0], ["Sb", "2d", "1/3", "2/3", 0.5]], "relaxed_in": "r²SCAN", "starting_structure": "a calculated one from the Materials Project"}, "ground_state": {"method": "r²SCAN", "program": "dft", "energy_above_hull_meV_per_atom": 0, "magnetic_order": "none"}, "notes_on_the_results": {"notes": ["Of the sites that DFT relaxed, the cheapest is Hf1.", "Relaxing moves the nearest atoms: 4 Sb by 0.07 Å inwards; 1 Ni by 0.06 Å outwards; 6 Hf by 0.03 Å inwards on average.", "A learned potential (PET-OMat) gave DFT its first guesses, and found no other low minimum by pushing the atoms around this vacancy. Also relaxed: Hf2, 0.40 eV higher (its largest move is Ni's 0.15 Å). That comparison is only on the relaxation's coarser k-points."]}, "run_times": {"this_property": ["The learned potential PET-OMat, relaxations of a supercell with a vacancy (53 atoms, 2 defect positions): 34 s on 16 vCPUs (AMD EPYC).", "r²SCAN relaxation in a fixed cell, 3 runs (3×3×3 k-mesh): from 1.9 min (54 atoms, 4 steps) to 2.0 min (53 atoms, 5 steps) on 16 vCPUs (AMD EPYC), summing to 6.0 min.", "r²SCAN single point, 8 runs: from 68 s (53 atoms, 3×3×3 k-mesh) to 5.5 min (53 atoms, 175 k-points) on 16 vCPUs (AMD EPYC), summing to 25 min.", "r²SCAN single point (9 atoms, 162 k-points): 19 s on 4 vCPUs (AMD EPYC).", "Together these used 8.5 vCPU-hours.", "Its runs, timed or not, include those on the perfect crystal, but not any shared ones behind its element's energy."]}}